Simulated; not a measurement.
{"formula": "Ca6As2PN", "space_group": "P2_1/c", "property": "refractive index and optical absorption", "method": {"name": "r²SCAN+rVV10 by independent particles, moved to HSE06's gap, without excitons, local fields, phonons or spin–orbit coupling", "program": "dft", "known_error": "In our tests on 54 crystals with direct gaps over 1.2 eV, it missed the refractive index measured below the gap by 3% on average, while Abbe numbers were about a quarter too high, and absorption near the edge was often only half the measured."}, "notes": ["The onsets share the error of HSE06's gap. In our tests on 150 semiconductors to which it gave 1 to 4 eV, HSE06 missed the measured gap by 0.3 eV on average, and was up to about 1 eV too narrow in ionic ones.", "The remaining notes are on the crystal's structure and ground state.", "The gap in r²SCAN+rVV10 is typically 20 to 30% too narrow, by our tests."], "caution": "Some of these results are doubtful; see the notes after them.", "structure": {"cell": {"a": 6.899, "b": 7.251, "c": 12.028, "beta": 124.96}, "sites": [["Ca", "4e", 0.1599, 0.045, 0.2666], ["Ca", "4e", 0.2633, 0.6812, 0.0524], ["Ca", "4e", 0.3799, 0.2117, 0.0576], ["As", "4e", 0.2664, 0.0647, 0.7491], ["P", "2a", 0, 0, 0], ["N", "2d", 0.5, 0, 0.5]], "relaxed_in": "r²SCAN+rVV10", "starting_structure": "a calculated one from the Alexandria database"}, "values": {"refractive_index_at_long_wavelengths": 2.71, "electronic_permittivity": 7.36, "refractive_index_at_589_nm": 3.29, "refractive_index_at_589_nm_by_polarisation": {"at 59° from a": 3.2, "at 24° from c": 3.27, "along b": 3.41}, "birefringence_at_long_wavelengths": 0.068, "birefringence_at_589_nm": 0.209, "abbe_number": null, "onset_of_direct_absorption_at_1_per_μm_eV": 2.04, "onset_above_band_gap_eV": 0.16, "onset_of_direct_absorption_at_10_per_μm_eV": 2.46, "direct_absorption_at_589_nm_per_μm": 1.4, "efficiency_of_an_ideal_solar_cell_0.5_μm_thick_by_direct_absorption_percent": 20.7}, "ground_state": {"method": "r²SCAN+rVV10", "program": "dft", "energy_above_hull_meV_per_atom": 58, "magnetic_order": "none"}, "notes_on_the_results": {"notes": ["Every transition is moved up by 0.26 eV, which makes the least direct gap 1.88 eV, as in HSE06. That is also its band gap.", "The transition across r²SCAN+rVV10's least direct gap, at Γ, is weak: its Kane energy 2|p|²/m is 0.46 eV, as a mean over polarisations. The first transition at that point whose mean Kane energy is 1 eV or more lies 0.06 eV higher.", "Some polarisation reaches 1 per μm at 1.96 eV, and at 2.20 eV all of them do, a spread of 0.24 eV. The first polarisation lies along b and the last nearly perpendicular to the ab plane, 90° apart.", "Up to 9 eV, the mean ε₂, smoothed by 0.1 eV, has a peak of 13 at 3.5 eV.", "Light of 589 nm lies above the direct gap, so the index there is the real part of a complex one, which we haven't tested and which can change fast with the wavelength. The mean index rises by 0.4786 from 656 to 486 nm, for an Abbe number of 4.8, which doesn't count, since the crystal absorbs at or near those wavelengths.", "Sunlight (AM1.5G) offers 17.5 mA/cm² above the band gap of 1.88 eV, of which a film 500 nm thick on a mirror, with no reflection at its front, absorbs 14.3. With only the radiative loss of a perfect absorber with that gap, a film's efficiency would be 20.7%."]}, "run_times": {"this_property": ["HSE06 single point with band energies (20 atoms, 24 k-points, bands at 4 k-points): 32 s on 32 vCPUs (AMD EPYC).", "r²SCAN+rVV10 single point with independent-particle optics (20 atoms, 36 k-points, 18-point k-mesh for the optics, 250 bands, k·p interpolation between the k-points): 38 s on 16 vCPUs (AMD EPYC).", "r²SCAN+rVV10 single point with independent-particle optics (20 atoms, 36 k-points, 1 k-point for the optics, 95 empty bands): 25 s on 16 vCPUs (AMD EPYC).", "Together these used 34 vCPU-minutes."]}}